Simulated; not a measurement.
{"formula": "InTaSe2", "space_group": "P-6m2", "property": "Bader charges", "method": {"name": "r²SCAN, with Bader's analysis of the density", "program": "our DFT code", "known_error": "In our tests on over 100 crystals, our DFT code's and VASP's mean charges of an element differed by 0.01 e in the median, and by about 0.3 e at most, in perchlorates, where our DFT code's match a calculation with all the electrons."}, "notes": ["A Bader charge is not an oxidation state: in a salt it's usually smaller, and in an alloy it also counts how the atoms share the space.", "Our own script averages the atoms' charges, and gives any maximum of the density on a bond between two like atoms of a non-metal or metalloid to those atoms.", "Electrons between the atoms, as in an electride, count as an atom's unless the density has a maximum there.", "The values leave out spin–orbit coupling."], "structure": {"cell": {"a": 3.435, "c": 9.345}, "sites": [["In", "1a", 0, 0, 0], ["Ta", "1d", "1/3", "2/3", 0.5], ["Se", "2g", 0, 0, 0.3225]], "relaxed_in": "r²SCAN", "starting_structure": "a calculated one from the Materials Project"}, "values": {"mean_charges_e": {"In": 0.3, "Ta": 1.53, "Se": -0.92}, "mean_basin_volumes_Å3": {"In": 30.2, "Ta": 14.1, "Se": 25.6}}, "ground_state": {"method": "r²SCAN", "program": "our DFT code", "energy_above_hull_meV_per_atom": 0, "magnetic_order": "none"}, "run_times": {"this_property": ["Our DFT code, r²SCAN single point with Bader charges (4 atoms, 2,527 k-points): 12 s on 4 vCPUs (AMD EPYC)."]}}